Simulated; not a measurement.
{"formula": "Sr2GdO4", "space_group": "Pbam", "property": "surface energy and work function", "of": {"face": "(1 0 0)", "terminations": ["Gd, with Sr at 0.42 Å beneath it as cut", "Sr, with O at 0.46 Å beneath it as cut"]}, "method": {"name": "r²SCAN on a slab", "program": "dft", "known_error": "In our r²SCAN tests on four faces of Fe and Ni, work functions were 0.25 to 1.0 eV too low, and Fe's mean surface energy matched measurement; other magnets' are untested."}, "notes": ["The slab was started in the crystal's magnetic order, and no other was tried at the face.", "The surface stress is rough: in our test on one face of a metal, it went from 0.8 to 1.9 N/m with the mesh and the thickness.", "The moments are sizes, for each element's outermost atoms, however deep those lie. Each is within a sphere whose radius is about 0.4 of its atom's shortest bond, so a change in that bond at the face changes the value by that alone.", "The cut breaks 16.5 Sr–O (2.48 to 2.56 Å) and 8.2 Gd–O (2.19 to 2.34 Å) bonds per nm², for the two new faces together.", "The slab's two sides differ, so its energy and stress are their means, and any pair of numbers is in the order of the terminations.", "The slab is bare and stoichiometric. A learned potential (PET-OMat, with Tb for Gd) chose its cut and starting positions, from which r²SCAN relaxed it, with its middle held. A reconstruction may have been missed, and no other thickness was tried.", "The remaining notes are on the crystal's structure and ground state.", "Without a U, r²SCAN can turn an insulating oxide or halide with moments into a metal.", "r²SCAN can give a metal moments that are too large, or that the real one lacks, and can choose the wrong order."], "caution": "Some of these results are doubtful; see the notes after them.", "structure": {"cell": {"a": 6.186, "b": 10.09, "c": 3.607}, "sites": [["Sr", "4g", 0.0685, 0.3221, 0], ["Gd", "2b", 0, 0, 0.5], ["O", "4g", 0.2278, 0.0477, 0], ["O", "4h", 0.1432, 0.8018, 0.5]], "relaxed_in": "r²SCAN", "starting_structure": "a guess, made by putting other elements into another crystal's structure, and relaxing or resizing it with learned potentials", "slab": {"atoms": 28, "thickness_A": 12.4, "surface_cell": {"a": 3.61, "b": 10.09, "gamma": 90.0}}}, "values": {"mean_surface_energy_J_per_m2": 1.02, "work_function_eV": [3.29, 2.21], "mean_tensile_surface_stress_averaged_over_directions_N_per_m": -0.6, "outer_atoms_move_out_from_slab_middle_A": [{"Gd": -0.31}, {"Sr": -0.21}], "moment_within_spheres_of_topmost_atoms_μB": [{"Gd": 6.77, "O": 0.03}, {"Gd": 6.79, "O": 0.3}], "their_moment_within_spheres_in_the_crystal_μB": [{"Gd": 6.69, "O": 0.31}, {"Gd": 6.69, "O": 0.31}]}, "ground_state": {"method": "r²SCAN", "program": "dft", "energy_above_hull_meV_per_atom": 80, "magnetic_order": "ferromagnetic"}, "notes_on_the_results": {"notes": ["Relaxing forms new O–O bonds of 1.34 Å.", "It moves O atoms by up to 2.5 Å, so the values are of a face that has rearranged, and may no longer end as it was cut."]}, "run_times": {"this_property": ["The learned potential PET-OMat, first guess at the structure, which DFT may not use (14 atoms): 9 s on 4 vCPUs (AMD EPYC).", "The learned potential PET-OMat, screening and relaxations of candidate slabs, 3 runs (at most 96 atoms): from 49 s (1 face) to 4.3 min (14 faces) on 16 vCPUs, summing to 6.3 min.", "r²SCAN relaxation in a fixed cell, 5 runs (spin-polarised, cell with vacuum): from 1.8 min (28 atoms, 60 k-points, 5 steps) to 8.6 min (56 atoms, 24 k-points, 8 steps) on 16 vCPUs (Intel Xeon), summing to 23 min.", "r²SCAN single point, 8 runs (spin-polarised): from 49 s (14 atoms, 990 k-points) to 7.2 min (56 atoms, 48 k-points, cell with vacuum) on 16 vCPUs (Intel Xeon), summing to 27 min.", "Together these used 15 vCPU-hours.", "These runs were for 5 cuts of its faces together."]}}